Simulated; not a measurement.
{"subject": "A step of wet etching: the Ge–H bond of GeH₂(GeH₃)–H, attacked in water by peracetic acid, as an oxidant, with 3 further water molecules", "context": "The cluster is a free molecule that stands for one site of germanium, with no lattice to hold it. The etchant is met in mixtures of HF, H₂O₂ and acetic acid. Clusters and etchants are crossed systematically, so this needn't be a workable etch, and one step's rate isn't a film's etch rate.", "cluster_smiles": "[GeH3][GeH2:1][H:2]", "etchant_smiles": "[OH:3][O:4]C(C)=O", "numbered_atoms": "1 is the centre, 2 leaves it, and 3 or an atom like it attacks, and parts from 4. Protons on N, O, S and halogens are free to move, so the names are of the starting forms.", "total_charge": 0, "method": {"search": "A learned potential (OrbMol-v2), with a correction for the solvent that we fitted to DFT, searched at random for the complexes, intermediates and saddles, with protons passing directly or by way of the other molecules. It kept only paths on which the named etchant breaks the named bond, though a water may bind the centre too, and which leave the cluster's other bonds whole. So an attack by another of the molecules, on another bond or on a capping group may be faster. Most of that search ran on a quicker network that we taught to copy the potential, which then refined the lowest. All structures are closed shells, so no path by way of radicals, or of the solid's own electrons and holes, was searched.", "structures_and_vibrations": "B3LYP-D4 in PySCF, in a C-PCM continuum of water with SMD's radii (but at least 2 Å for metals), then converged the lowest candidates, followed each saddle downhill to both its ends by relaxations in short steps, and gave the vibrations, by differences of its forces. Its basis is def2-SVP on H to F, and def2-TZVP on heavier atoms without the main groups' f functions, with diffuse functions on N, chalcogens and halogens. Every structure, vibration and energy here is from DFT or beyond. ", "energies": "Final energies are single points by PySCF, in the def2-TZVPD basis with density fitting, in SMD's continuum of water at 25 °C, with SMD18's radii for Br and I and at least 2 Å for each metal. Elements past Kr have def2's scalar-relativistic core potentials, and there is no other relativity, no spin–orbit coupling and no counterpoise correction. The second continuum is C-PCM, with 1.2 times the van der Waals radii (1.32 Å for H, and at least 2.4 Å for metals) and no surface tensions. The values in a vacuum are on the same structures. There most ions with two or more negative charges don't bind their last electrons, which only the basis holds in. CCSD(T) is a composite estimate of its basis limit in a vacuum, with ωB97M-V's solvation energy added: Hartree–Fock in quadruple zeta, MP2's correlation extrapolated from triple and quadruple zeta (both by PySCF), and Psi4's DLPNO-CCSD(T) less its local MP2 in triple zeta, with its normal cut-offs, but for a tight one on pairs and looser ones on triples. The bases are jun-cc-pV(n+d)Z for H, B to F and Al to Cl, cc-pwCVnZ for the d block, and aug-cc-pwCVnZ less its highest diffuse shell for the heavier p block, with core potentials from Cu on. The d block's outer cores and the heavier p block's d shells are correlated, and other cores are frozen. On 14 small reactions of ours, the local approximation was 0.014 eV (0.6% of their mean size) from canonical CCSD(T) on average, and at most 0.04 eV (3%), and bound every complex a little too weakly.", "charges_and_bond_orders": "Charges, Wiberg's bond orders (both in intrinsic atomic orbitals) and frontier levels are ωB97M-V's in SMD. Atoms are numbered by their lines in that point's own structure, and angles are in degrees.", "free_energies": "A free energy adds to each method's energy the zero-point and thermal terms of a rigid rotor and harmonic oscillator, with Grimme's free-rotor entropy for soft modes, at 1 mol/L. Each state is the lowest arrangement that was found for it, with no symmetry number or entropy of conformers, so values are for one bond. Changes of conformer and of hydrogen bonds, the moves of protons away from an intermediate's centre or within the reactants' and products' complexes, and a metal's uptake of water are all taken to be fast.", "barriers_and_rates": "The barrier is the largest rise in free energy along the path, from the separate reactants, their complex, or any intermediate that is reached before that rise's top. B3LYP-D4, with estimated thermal terms, judges which minima off the path are so reached. But where such a minimum seemed deep enough to raise the barrier, and its way in lay within about 30 kJ/mol of that top, ωB97M-V at 25 °C settles it for all methods. Every method's barrier is along the path that is lowest by ωB97M-V, which needn't be its own lowest. Rates are Eyring's, with no tunnelling or recrossing. The continuum is that of pure water at 25 °C at every temperature, which is a rough stand-in for a hot or concentrated bath, and its own entropy is counted in the energy. Bringing molecules together costs a gas's entropy here, so a barrier from the separate reactants probably grows too fast with temperature, by roughly 15 kJ/mol in 100 K, and these rates give no reliable activation energy."}, "known_errors": "These calculations missed their check against measurements, in every method. On 31 measured rates of molecules in water, ωB97M-V's barriers are 13 kJ/mol (17%) off on average, which is over a hundredfold in rate. It orders 49 of 53 clearly different pairs of molecules' rates rightly, but its differences are about as far off as the measured ones are large. Against 19 etch rates of Si, Ge and their compounds, each taken as one site's barrier, it's 27 kJ/mol (30%) off, and orders only 16 of 21 clear pairs rightly, so it doesn't predict selectivities. Its 22 activation energies are 30 kJ/mol (51%) too low on average. No molecule tested an oxidation, fluoride's attack on Si, or any bond of Si or Ge but Si–O, and nothing tested HfO₂, ZrO₂, a low-k film or any III–V compound but AlN. For bonds of Ge, ωB97M-V rightly makes SiGe slower than Si in TMAH, but with a barrier 40 kJ/mol (46%) too high. That of Ge in H₂O₂ is 57 (83%) too high, which wrongly makes it slower than Si there, though it really etches far faster. In our oxidations by peroxides, ωB97M-V is on average 14 kJ/mol (about 12% of the barrier) above CCSD(T) at 100 highest saddles whose O–O is over 1.7 Å, by up to 49, but on average level with it at 292 shorter ones. So a barrier with a long O–O is probably too high, and its choice between two mechanisms with unlike O–O lengths is unreliable. The products' complex is the lowest oxidised form that was found, which may lie further steps beyond the last saddle. In our own tests, three new searches in place of the one, with an earlier and less thorough way of following them up, moved 102 barriers by 4 kJ/mol (6%) on average, 13 of them by over 10, and by at most 26. Converging and vibrating the structures again in a triple-zeta basis on every atom moved 21 smaller cases' barriers by 1.2 kJ/mol (1.4%) on average, and by at most 4. The forces leave out the grid's response. Adding it, on a finer grid, moved 34 structures' free energies by 0.3 kJ/mol on average (0.4% of a typical barrier), and by at most 3.", "separate_reactants": {"about": "The zero of every level is the cluster alone at 1 mol/L, and the etchant together with its waters at 1 mol/L, each in the continuum.", "cluster": {"centre": "Ge2", "centre's_charge": 0.27, "centre's_neighbours": [{"atoms": "Ge2–H6", "group": "H, which leaves", "length_ang": 1.543, "bond_order": 0.97, "charge": -0.09}, {"atoms": "Ge2–Ge1", "group": "GeH₃", "length_ang": 2.433, "bond_order": 1.0, "charge": 0.27, "angle_from_the_leaving_atom": 111}, {"atoms": "Ge2–H7", "group": "H", "length_ang": 1.543, "bond_order": 0.97, "charge": -0.09, "angle_from_the_leaving_atom": 108}, {"atoms": "Ge2–H8", "group": "H", "length_ang": 1.543, "bond_order": 0.97, "charge": -0.09, "angle_from_the_leaving_atom": 108}], "highest_filled_eV": -9.832, "lowest_empty_eV": 1.434}, "etchant_with_its_waters": {"molecules": "C₂H₄O₃ + 3 H₂O", "highest_filled_eV": -11.032}}, "mechanism": "oxidation in one step", "lowest_path_found": [{"point": "the reactants' complex", "molecules": "C₂H₄O₃ + Ge₂H₆ + 3 H₂O", "free_energy_at_25_C_kJ_per_mol": {"ωB97M-V": 22.4, "PBE0-D3(BJ)": 21.7, "r²SCAN-D4": 23.9, "LC-ωPBE-D3(BJ)": 20.8, "ωB97M-V in C-PCM": 37.5}, "energy_without_thermal_terms_by_ωB97M-V_kJ_per_mol": -27.2, "centre": "Ge2", "centre's_charge": 0.26, "centre's_neighbours": [{"atoms": "Ge2–H3", "group": "H, which leaves", "length_ang": 1.544, "bond_order": 0.97, "charge": -0.08}, {"atoms": "Ge2–Ge1", "group": "GeH₃", "length_ang": 2.433, "bond_order": 1.0, "charge": 0.27, "angle_from_the_leaving_atom": 110}, {"atoms": "Ge2–H15", "group": "H", "length_ang": 1.543, "bond_order": 0.97, "charge": -0.08, "angle_from_the_leaving_atom": 108}, {"atoms": "Ge2–H16", "group": "H", "length_ang": 1.537, "bond_order": 0.97, "charge": -0.09, "angle_from_the_leaving_atom": 108}], "imaginary_modes_counted_as_real_per_cm": ["50i"]}, {"point": "saddle 1", "what": "Between the two ends of its descents, Ge2–O4 forms, H3–O4 forms, Ge2–H3 breaks, O4–O5 breaks, H23 moves from O4 to O10 and H24 moves from O10 to O5.", "unstable_mode_per_cm": "796i", "that_mode_mostly_changes": ["H3–O4", "Ge2–H3"], "free_energy_at_25_C_kJ_per_mol": {"ωB97M-V": 130.2, "PBE0-D3(BJ)": 100.4, "r²SCAN-D4": 68.3, "LC-ωPBE-D3(BJ)": 149.3, "ωB97M-V in C-PCM": 145.7}, "energy_without_thermal_terms_by_ωB97M-V_kJ_per_mol": 88.4, "centre": "Ge2", "centre's_charge": 0.33, "centre's_neighbours": [{"atoms": "Ge2–H3", "group": "H, which leaves", "length_ang": 1.634, "bond_order": 0.67, "charge": 0.01}, {"atoms": "Ge2–Ge1", "group": "GeH₃", "length_ang": 2.437, "bond_order": 0.98, "charge": 0.29, "angle_from_the_leaving_atom": 107}, {"atoms": "Ge2–O4", "group": "OH(O)", "length_ang": 2.976, "bond_order": 0.12, "charge": -0.43, "hydrogen_bonds_accepted": 0, "angle_from_the_leaving_atom": 10}, {"atoms": "Ge2–H15", "group": "H", "length_ang": 1.542, "bond_order": 0.96, "charge": -0.07, "angle_from_the_leaving_atom": 104}, {"atoms": "Ge2–H16", "group": "H", "length_ang": 1.539, "bond_order": 0.97, "charge": -0.07, "angle_from_the_leaving_atom": 107}], "other_changing_bonds": [{"atoms": "H3–O4", "length_ang": 1.4, "bond_order": 0.26}, {"atoms": "O4–O5", "length_ang": 1.737, "bond_order": 0.63}], "other_imaginary_modes_counted_as_real_per_cm": ["17i"]}, {"point": "the products' complex", "molecules": "C₂H₄O₂ + Ge₂H₆O + 3 H₂O", "free_energy_at_25_C_kJ_per_mol": {"ωB97M-V": -339.5, "PBE0-D3(BJ)": -338.6, "r²SCAN-D4": -333.4, "LC-ωPBE-D3(BJ)": -342.2, "ωB97M-V in C-PCM": -329.1}, "energy_without_thermal_terms_by_ωB97M-V_kJ_per_mol": -401.0, "centre": "Ge2", "centre's_charge": 0.69, "centre's_neighbours": [{"atoms": "Ge2–H3", "group": "H(O), which leaves", "length_ang": 2.383, "bond_order": 0, "charge": 0.38}, {"atoms": "Ge2–Ge1", "group": "GeH₃", "length_ang": 2.437, "bond_order": 0.97, "charge": 0.25}, {"atoms": "Ge2–O4", "group": "OH", "length_ang": 1.84, "bond_order": 0.71, "charge": -0.82, "hydrogen_bonds_accepted": 2}, {"atoms": "Ge2–H15", "group": "H", "length_ang": 1.544, "bond_order": 0.93, "charge": -0.1}, {"atoms": "Ge2–H16", "group": "H", "length_ang": 1.539, "bond_order": 0.95, "charge": -0.09}]}], "barrier": {"at_25_C_kJ_per_mol": {"ωB97M-V": 130.2, "PBE0-D3(BJ)": 100.4, "r²SCAN-D4": 68.3, "LC-ωPBE-D3(BJ)": 149.3, "ωB97M-V in C-PCM": 145.7}, "range_over_the_methods_kJ_per_mol": 81.0, "that_range_as_percent_of_ωB97M-V's_barrier": 62, "by_ωB97M-V_it_runs": "from the separate reactants to saddle 1", "its_parts_by_ωB97M-V_kJ_per_mol": {"energy_in_a_vacuum": 103.3, "the_continuum": -15.0, "zero_point_energy": -4.2, "thermal_enthalpy": 2.6, "minus_T_times_entropy": 43.4}, "the_same_rise_by_the_structures'_B3LYP-D4_kJ_per_mol": 90.3}, "rates": [{"celsius": 25, "barrier_by_ωB97M-V_kJ_per_mol": 130.2, "log10_of_the_rate_per_second_with_1_mol_per_L_of_etchant": {"ωB97M-V": -10.0, "PBE0-D3(BJ)": -4.8, "r²SCAN-D4": 0.8, "LC-ωPBE-D3(BJ)": -13.4, "ωB97M-V in C-PCM": -12.7}, "log10_of_the_dilute_rate_constant_from_the_separate_reactants_by_ωB97M-V_L_per_mol_s": -10.0}, {"celsius": 80, "barrier_by_ωB97M-V_kJ_per_mol": 138.8, "log10_of_the_rate_per_second_with_1_mol_per_L_of_etchant": {"ωB97M-V": -7.7, "PBE0-D3(BJ)": -3.3, "r²SCAN-D4": 1.5, "LC-ωPBE-D3(BJ)": -10.5, "ωB97M-V in C-PCM": -10.0}}], "net_reaction": {"about": "That bond's reaction with the neutral reagent, between separate molecules in the continuum with no explicit water, each at 1 mol/L but for water, which is pure. The path's own products may differ from these, as by taking up water. Against eight measured equilibria, ωB97M-V's net reactions are 28 kJ/mol (109%) too favourable for the four in which HF replaces a borate's OH, and 6 (47%) off on average for the rest.", "smiles": "CC(=O)OO + [GeH3][GeH3] >> CC(=O)O + [OH][GeH2][GeH3]", "free_energy_at_25_C_kJ_per_mol": {"ωB97M-V": -356.8, "PBE0-D3(BJ)": -349.7, "r²SCAN-D4": -343.2, "LC-ωPBE-D3(BJ)": -358.4, "CCSD(T)": -363.6, "ωB97M-V in C-PCM": -346.5}, "energy_without_thermal_terms_by_ωB97M-V_kJ_per_mol": -364.6}, "starts_in_the_search": 7872, "doubts": ["Some of these results are doubtful; see the notes after them."], "series": ["Ge–H, with H or GeH₃ on the centre, in which what changes is the number of GeH₃ groups on the centre", "Ge(GeH₃)–H, with H or OH on the centre, in which what changes is the number of OH groups on the centre", "Ge(GeH₃)–H, with H or F on the centre, in which what changes is the number of F groups on the centre", "GeH₂(GeH₃)–H with each etchant"], "structures_ang": {"the separate cluster": ["Ge -0.333 -0.964 0.664", "Ge 0.333 0.964 -0.664", "H 0.904 -1.778 1.098", "H -1.261 -1.890 -0.148", "H -1.086 -0.516 1.933", "H -0.903 1.782 -1.091", "H 1.267 1.886 0.146", "H 1.079 0.516 -1.937"], "the reactants' complex": ["Ge 0.623 0.404 2.926", "Ge 0.223 -1.581 1.577", "H 1.540 -2.357 1.366", "O 0.212 1.947 -1.494", "O -0.674 1.896 -0.372", "C -1.745 1.102 -0.579", "C -2.660 1.127 0.606", "O -1.920 0.459 -1.595", "O -0.040 -0.802 -3.271", "O 2.107 -1.642 -1.802", "O 2.375 0.786 -0.633", "H 1.218 -0.001 4.292", "H -0.681 1.184 3.179", "H 1.628 1.353 2.239", "H -0.773 -2.515 2.297", "H -0.352 -1.234 0.195", "H 2.348 0.698 0.333", "H -2.395 1.920 1.315", "H -2.584 0.149 1.108", "H -3.692 1.253 0.250", "H -0.589 -1.502 -3.656", "H -0.650 -0.289 -2.697", "H 1.299 -1.419 -2.329", "H 1.809 -2.288 -1.143", "H 1.046 1.494 -1.123", "H 2.327 -0.141 -0.989"], "saddle 1": ["Ge -2.847 1.874 -1.679", "Ge -2.844 0.013 -0.106", "H -1.360 -0.668 -0.169", "O -0.241 -1.376 0.285", "O 1.197 -2.245 0.724", "C 2.225 -1.902 -0.004", "C 3.446 -2.751 0.287", "O 2.240 -1.010 -0.852", "O 0.938 1.371 -1.355", "O -0.057 0.164 2.414", "O -0.016 2.450 0.969", "H -1.927 1.546 -2.869", "H -4.282 2.106 -2.192", "H -2.342 3.149 -0.981", "H -3.803 -1.133 -0.489", "H -3.078 0.420 1.359", "H -0.033 1.048 1.960", "H 4.316 -2.088 0.395", "H 3.323 -3.371 1.183", "H 3.613 -3.402 -0.586", "H 1.292 0.475 -1.153", "H 0.241 1.224 -2.012", "H -0.183 -0.813 1.131", "H 0.810 0.070 2.838", "H -0.918 2.763 0.801", "H 0.291 2.087 0.098"], "the products' complex": ["Ge 2.391 1.060 -1.647", "Ge 2.112 -1.281 -1.027", "H -0.167 -0.947 -0.414", "O 0.598 -1.408 0.010", "O -1.017 1.969 -0.045", "C -1.496 1.275 -1.057", "C -2.130 2.119 -2.125", "O -1.417 0.048 -1.131", "O 0.192 0.632 1.808", "O -0.459 -3.015 1.933", "O -1.534 -0.901 3.330", "H 2.420 1.933 -0.378", "H 3.714 1.244 -2.415", "H 1.224 1.511 -2.544", "H 1.907 -2.227 -2.230", "H 3.202 -1.830 -0.091", "H 0.526 -0.126 1.273", "H -2.818 2.850 -1.676", "H -2.657 1.490 -2.852", "H -1.334 2.683 -2.637", "H -0.446 0.204 2.430", "H -0.573 1.391 0.677", "H -0.006 -2.502 1.217", "H 0.253 -3.480 2.399", "H -1.317 -0.969 4.272", "H -1.170 -1.725 2.920"]}, "notes_on_the_results": {"doubts": ["The structures' own method gives a barrier 40 kJ/mol lower, so ωB97M-V's own saddle may lie elsewhere."]}, "run_times": ["search by a learned potential (OrbMol-v2) plus a model of solvation (26 atoms): 828 s on 32 vCPUs (AMD EPYC).", "convergence of saddles, with the descents to their ends, by B3LYP-D4 in C-PCM water, in PySCF (26 atoms): 989 s on 8 vCPUs (AMD EPYC).", "relaxation of the lowest candidates by B3LYP-D4 in C-PCM water, in PySCF, 2 runs (26 atoms): 429 to 448 s each on 8 vCPUs (AMD EPYC).", "vibrations by B3LYP-D4 in C-PCM water, in PySCF, 4 runs (18 to 26 atoms): 214 to 1,083 s each on 16 vCPUs (AMD EPYC, Intel Xeon).", "search by a learned potential (OrbMol-v2) plus a model of solvation, 4 runs (8 to 9 atoms): 21 to 279 s each on 4 vCPUs (AMD EPYC).", "relaxation of the lowest candidates by B3LYP-D4 in C-PCM water, in PySCF, 5 runs (8 to 18 atoms): 21 to 246 s each on 4 vCPUs (AMD EPYC).", "vibrations by B3LYP-D4 in C-PCM water, in PySCF, 4 runs (8 to 9 atoms): 50 to 104 s each on 4 vCPUs (AMD EPYC).", "search by a learned potential (OrbMol-v2) plus a model of solvation (18 atoms): 634 s on 16 vCPUs (AMD EPYC).", "def2-TZVPD single points in PySCF, in four functionals in SMD water, and in ωB97M-V also in C-PCM and a vacuum, 8 runs (8 to 26 atoms): 44 to 1,068 s each on 4 vCPUs (AMD EPYC)."]}